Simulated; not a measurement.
{"formula": "BaAl4O7", "space_group": "Pmn2_1", "property": "phonon spectrum", "method": {"name": "harmonic phonons by finite displacements in r²SCAN", "program": "The DFT code for the forces and phonopy 4.13 for the interpolation, with our own scripts for the force constants and sums", "known_error": "In our tests of r²SCAN on insulators without moments, the highest optical frequency at Γ, without any longitudinal shift, was typically 1.3% from the measured one (91 crystals) and the entropy at 298 K 1.2% (62), with nine in ten within about 6 and 4%, but one soft polar mode was 30% too low."}, "notes": ["The force constants are from frozen waves at 8 distinct wavevectors, on a superlattice that is at least 9 Å across.", "The LO–TO splitting is from Born charges and ε∞ found by perturbation theory with r²SCAN.", "The optical frequencies at Γ are without the shift of the longitudinal modes.", "On a superlattice under 10 Å across the displacements may be off by 5% or more, since it has few of the long waves on which they rest.", "The sums over the modes are given whether or not the crystal survives to each temperature, and leave out anharmonicity and thermal expansion.", "An instability between the calculated wavevectors could be missed, as could a weak one to a uniform strain.", "The Debye temperature is that of a Debye spectrum with the same mean frequency, and can lie far from the usual one, which rests on the sound waves.", "The dispersion's lines are in the reciprocal axes of the conventional cell, and run from Γ up to the wave that doubles the primitive cell. A point with * is interpolated, which is least sure for the lowest branches, and can make a real mode imaginary. At ζ = 0 the longitudinal modes have their shift for that direction. On a superlattice under 10 Å across, a low mode with * can be off by half or more, as one was in our test of HfVGe.", "Wavevectors q are in the reciprocal axes of the conventional cell.", "The remaining notes are on the crystal's structure and ground state.", "The gap in r²SCAN is typically 20 to 30% too narrow, by our tests."], "caution": "The crystal's structure or ground state is in some doubt; see the notes after the results.", "values": {"has_imaginary_modes": false, "highest_frequency_cm-1": 979, "optical_frequencies_at_gamma_cm-1": [50, 60, 76, 76, 76, 87, 89, 108, 146, 155, 160, 167, 168, 173, 176, 189, 212, 230, 246, 269, 284, 301, 304, 310, 311, 317, 337, 342, 360, 370, 380, 380, 382, 397, 405, 405, 437, 457, 468, 531, 545, 604, 609, 615, 617, 634, 636, 661, 678, 690, 691, 704, 716, 717, 722, 723, 729, 743, 760, 843, 856, 858, 873, 878, 878, 882, 906, 933, 971], "highest_longitudinal_frequency_at_gamma_cm-1": 979, "frequencies_at_zone_boundary_cm-1": {"q = (1/2, 0, 0)": [34, 34, 42, 42, 63, 63, 72, 72, 97, 97, 126, 126, 161, 161, 163, 163, 182, 182, 202, 202, 236, 236, 274, 274, 306, 306, 316, 316, 332, 332, 346, 346, 367, 367, 385, 385, 403, 403, 428, 428, 463, 463, 538, 538, 610, 610, 613, 613, 642, 642, 676, 676, 686, 686, 712, 712, 723, 723, 728, 728, 759, 759, 855, 855, 857, 857, 880, 880, 920, 920, 976, 976], "q = (0, 1/2, 1/2)": [42, 42, 62, 62, 67, 67, 107, 107, 109, 109, 168, 168, 176, 176, 193, 193, 205, 205, 237, 237, 246, 246, 276, 276, 290, 290, 292, 292, 296, 296, 312, 312, 323, 323, 350, 350, 378, 378, 400, 400, 521, 521, 536, 536, 572, 572, 577, 577, 684, 684, 694, 694, 713, 713, 720, 720, 741, 741, 765, 765, 778, 778, 872, 872, 881, 881, 882, 882, 900, 900, 916, 916], "q = (1/2, 1/2, 1/2)": [42, 42, 62, 62, 69, 69, 97, 97, 119, 119, 168, 168, 177, 177, 188, 188, 204, 204, 241, 241, 248, 248, 273, 273, 290, 290, 293, 293, 294, 294, 311, 311, 322, 322, 354, 354, 386, 386, 391, 391, 519, 519, 542, 542, 565, 565, 582, 582, 678, 678, 699, 699, 710, 710, 725, 725, 738, 738, 771, 771, 772, 772, 873, 873, 880, 880, 882, 882, 901, 901, 915, 915], "q = (1/2, 0, 1/2)": [53, 53, 62, 62, 75, 75, 105, 105, 130, 130, 135, 135, 143, 143, 156, 156, 185, 185, 226, 226, 243, 243, 261, 261, 277, 277, 292, 292, 318, 318, 334, 334, 357, 357, 388, 388, 415, 415, 421, 421, 467, 467, 492, 492, 606, 606, 626, 626, 654, 654, 692, 692, 695, 695, 709, 709, 736, 736, 768, 768, 782, 782, 865, 865, 874, 874, 882, 882, 908, 908, 919, 919], "q = (0, 0, 1/2)": [54, 54, 63, 63, 80, 80, 94, 94, 124, 124, 139, 139, 150, 150, 161, 161, 179, 179, 231, 231, 243, 243, 261, 261, 264, 264, 302, 302, 318, 318, 331, 331, 355, 355, 389, 389, 417, 417, 419, 419, 476, 476, 484, 484, 613, 613, 616, 616, 664, 664, 680, 680, 699, 699, 707, 707, 741, 741, 765, 765, 784, 784, 859, 859, 879, 879, 883, 883, 911, 911, 915, 915], "q = (0, 1/2, 0)": [59, 64, 66, 72, 74, 75, 96, 101, 107, 114, 135, 142, 143, 157, 167, 173, 198, 214, 221, 237, 239, 247, 250, 258, 264, 286, 302, 306, 322, 325, 329, 345, 361, 388, 389, 396, 407, 411, 438, 439, 458, 478, 481, 488, 583, 594, 608, 609, 638, 641, 667, 700, 711, 713, 720, 722, 726, 737, 738, 755, 760, 794, 845, 873, 876, 878, 881, 882, 898, 899, 929, 945], "q = (1/2, 1/2, 0)": [63, 63, 66, 66, 72, 72, 101, 101, 116, 116, 130, 130, 153, 153, 172, 172, 207, 207, 229, 229, 245, 245, 250, 250, 270, 270, 312, 312, 323, 323, 337, 337, 367, 367, 396, 396, 407, 407, 449, 449, 462, 462, 483, 483, 596, 596, 602, 602, 635, 635, 687, 687, 713, 713, 718, 718, 730, 730, 750, 750, 775, 775, 856, 856, 879, 879, 886, 886, 897, 897, 938, 938]}, "dispersion_cm-1": {"(ζ, 0, 0)": {"ζ = 0": [0, 0, 0, 50, 60, 76, 76, 78, 89, 108, 119, 146, 155, 160, 167, 168, 176, 178, 189, 212, 230, 246, 269, 284, 301, 304, 310, 311, 317, 337, 352, 360, 370, 380, 381, 382, 400, 405, 412, 437, 457, 468, 531, 545, 605, 609, 615, 617, 636, 656, 661, 678, 690, 691, 704, 716, 722, 723, 728, 729, 758, 760, 843, 857, 858, 873, 878, 882, 902, 933, 971, 979], "ζ = 1/4*": [18, 22, 33, 50, 56, 69, 73, 78, 92, 105, 120, 138, 159, 161, 162, 165, 179, 181, 194, 209, 232, 242, 271, 279, 305, 306, 310, 314, 322, 337, 349, 355, 368, 373, 378, 393, 394, 409, 417, 435, 459, 467, 533, 543, 606, 610, 614, 616, 638, 649, 667, 679, 687, 689, 707, 715, 723, 723, 728, 729, 758, 760, 846, 857, 858, 867, 879, 881, 909, 929, 973, 978], "ζ = 1/2": [34, 34, 42, 42, 63, 63, 72, 72, 97, 97, 126, 126, 161, 161, 163, 163, 182, 182, 202, 202, 236, 236, 274, 274, 306, 306, 316, 316, 332, 332, 346, 346, 367, 367, 385, 385, 403, 403, 428, 428, 463, 463, 538, 538, 610, 610, 613, 613, 642, 642, 676, 676, 686, 686, 712, 712, 723, 723, 728, 728, 759, 759, 855, 855, 857, 857, 880, 880, 920, 920, 976, 976]}, "(0, ζ, 0)": {"ζ = 0": [0, 0, 0, 50, 65, 76, 77, 87, 89, 105, 108, 146, 158, 160, 167, 171, 173, 176, 189, 212, 230, 245, 269, 284, 303, 304, 311, 317, 323, 337, 342, 360, 373, 381, 382, 397, 401, 405, 405, 447, 457, 468, 531, 546, 604, 609, 615, 619, 634, 644, 661, 678, 690, 694, 704, 716, 717, 722, 723, 743, 751, 795, 843, 856, 873, 878, 878, 882, 906, 918, 933, 979], "ζ = 1/4*": [43, 47, 56, 67, 72, 78, 85, 93, 106, 113, 129, 138, 143, 154, 156, 160, 185, 187, 214, 234, 241, 241, 265, 267, 282, 291, 303, 312, 325, 330, 336, 351, 370, 383, 392, 402, 407, 414, 422, 432, 459, 463, 510, 516, 596, 597, 609, 612, 635, 636, 667, 692, 704, 708, 717, 719, 724, 726, 736, 744, 763, 789, 842, 870, 872, 876, 879, 881, 902, 912, 931, 958], "ζ = 1/2": [59, 64, 66, 72, 74, 75, 96, 101, 107, 114, 135, 142, 143, 157, 167, 173, 198, 214, 221, 237, 239, 247, 250, 258, 264, 286, 302, 306, 322, 325, 329, 345, 361, 388, 389, 396, 407, 411, 438, 439, 458, 478, 481, 488, 583, 594, 608, 609, 638, 641, 667, 700, 711, 713, 720, 722, 726, 737, 738, 755, 760, 794, 845, 873, 876, 878, 881, 882, 898, 899, 929, 945]}, "(0, 0, ζ)": {"ζ = 0": [0, 0, 0, 53, 60, 76, 76, 77, 87, 108, 118, 146, 155, 160, 167, 168, 173, 176, 189, 213, 230, 245, 269, 284, 301, 304, 310, 315, 317, 342, 359, 360, 370, 380, 382, 389, 397, 405, 413, 437, 457, 468, 531, 545, 604, 609, 615, 617, 634, 636, 676, 678, 691, 702, 704, 717, 718, 722, 729, 743, 760, 787, 843, 856, 858, 878, 878, 880, 906, 933, 934, 971], "ζ = 1/4*": [45, 50, 53, 66, 79, 82, 83, 89, 104, 112, 134, 136, 145, 148, 159, 160, 171, 185, 219, 220, 225, 226, 273, 278, 280, 292, 292, 315, 322, 344, 352, 354, 366, 369, 371, 383, 406, 408, 420, 429, 457, 457, 522, 527, 590, 594, 612, 621, 659, 666, 672, 685, 699, 700, 702, 714, 730, 742, 746, 754, 765, 786, 849, 861, 868, 878, 878, 881, 903, 927, 927, 941], "ζ = 1/2": [54, 54, 63, 63, 80, 80, 94, 94, 124, 124, 139, 139, 150, 150, 161, 161, 179, 179, 231, 231, 243, 243, 261, 261, 264, 264, 302, 302, 318, 318, 331, 331, 355, 355, 389, 389, 417, 417, 419, 419, 476, 476, 484, 484, 613, 613, 616, 616, 664, 664, 680, 680, 699, 699, 707, 707, 741, 741, 765, 765, 784, 784, 859, 859, 879, 879, 883, 883, 911, 911, 915, 915]}}, "density_of_states": {"bin_width_cm-1": 50, "percent_of_modes": [1, 9, 7, 7, 6, 7, 8, 6, 4, 3, 3, 3, 3, 5, 9, 5, 0, 8, 5, 0]}, "mean_frequency_cm-1": 451, "mean_frequency_by_element_cm-1": {"Ba": 74, "Al": 486, "O": 486}, "debye_temperature_of_the_mean_frequency_K": 866, "widest_gap_cm-1": 46, "branch_groups": [{"branches": 44, "range_cm-1": [0, 546], "kinetic_energy_percent": {"O": 55, "Al": 31, "Ba": 14}}, {"branches": 18, "range_cm-1": [562, 795], "kinetic_energy_percent": {"O": 57, "Al": 43}}, {"branches": 10, "range_cm-1": [841, 979], "kinetic_energy_percent": {"O": 73, "Al": 27}}], "zero_point_energy_meV_per_atom": 84.0, "vibrational_free_energy_meV_per_atom": {"50 K": 84, "100 K": 82, "200 K": 73, "298 K": 59, "600 K": -19, "1000 K": -175}, "vibrational_entropy_J_per_K_mol_atoms": {"50 K": 1.7, "100 K": 4.9, "200 K": 11.6, "298 K": 17.4, "600 K": 31.2, "1000 K": 43.0}, "isochoric_heat_capacity_J_per_K_mol_atoms": {"50 K": 3.0, "100 K": 6.8, "200 K": 12.7, "298 K": 16.7, "600 K": 22.0, "1000 K": 23.8}, "isochoric_specific_heat_at_298_K_J_per_g_K": 0.562, "mean_on_site_force_constant_N_per_m": {"Ba": 60, "Al": 474, "O": 293}, "rms_displacement_along_one_axis_at_298_K_Å": {"Ba": 0.117, "Al": 0.075, "O": 0.098}, "rms_displacement_along_one_axis_at_0_K_Å": {"Ba": 0.044, "Al": 0.045, "O": 0.059}, "rms_displacement_by_axis_at_298_K_Å": {"Ba": {"a": 0.114, "b": 0.129, "c": 0.108}, "Al": {"a": 0.074, "b": 0.078, "c": 0.074}, "O": {"a": 0.091, "b": 0.105, "c": 0.098}}}, "structure": {"cell": {"a": 12.823, "b": 5.151, "c": 4.902}, "sites": [["Ba", "2a", 0, 0.1774, 0], ["Al", "4b", 0.1188, 0.6794, 0.4802], ["Al", "4b", 0.2495, 0.1781, 0.4708], ["O", "2a", 0, 0.7966, 0.3668], ["O", "4b", 0.1324, 0.735, 0.8288], ["O", "4b", 0.1365, 0.3515, 0.4076], ["O", "4b", 0.2232, 0.8641, 0.3259]], "relaxed_in": "r²SCAN", "starting_structure": "a calculated one from the Alexandria database"}, "ground_state": {"method": "r²SCAN", "program": "dft", "energy_above_hull_meV_per_atom": 38, "magnetic_order": "none"}, "notes_on_the_results": {"notes": ["The zone's boundary is listed only where a wave doubles the cell. The softest mode there has 61% of its kinetic energy on Ba, 20% on O and 19% on Al, and moves the atoms mostly along b. Ba moves furthest.", "The remaining notes are on the crystal's structure and ground state.", "Another structure of this formula, one built by analogy with a form of SrAl₄O₇, in space group C2/c, lies 21 meV per atom below the crystal."]}, "run_times": {"this_property": ["r²SCAN single point (24 atoms, 64 k-points): 35 s on 4 vCPUs (AMD EPYC).", "r²SCAN single point, 169 runs: from 9 s (24 atoms, 64 k-points) to 39 s (48 atoms, 32 k-points) on 16 vCPUs, summing to 64 min.", "r²SCAN DFPT permittivity and Born charges with their ground state (24 atoms, 32 k-points, further k-points of its own for the field's response): 19 s on 16 vCPUs (AMD EPYC).", "phonopy, phonon spectrum and thermal properties from given force constants (24 atoms): 4 s on 4 vCPUs (AMD EPYC).", "phonopy, phonon density of states from given force constants (24 atoms): 3 s on 4 vCPUs (AMD EPYC).", "phonopy, phonon dispersion from given force constants (24 atoms): 2 s on 4 vCPUs (AMD EPYC).", "Together these used 17 vCPU-hours."]}}